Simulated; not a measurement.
{"material": "amorphous Al₇₃Si₂₇ oxynitride with 47% N", "family": "silicate glasses and oxynitrides", "design": {"base": "Al", "second": "Si", "second_percent": 27, "third": null, "third_percent": 0, "fourth": null, "fourth_percent": 0, "nitrogen": 47}, "nominal_atomic_percent": {"Al": 31.41, "N": 26.78, "O": 30.19, "Si": 11.62}, "method": "One cell of this glass, which learned potentials quenched from the melt and DFT then relaxed. One cell's values scatter about the glass's. Springs kept the hot anions from pairing. So fast a quench leaves more disorder than a real glass has, and the composition may really crystallise or unmix. VASP then calculated the cells in r²SCAN+rVV10 at one k-point, without spin. A cell counts as relaxed if no force is over 0.15 eV/Å. A learned potential proposes how the ions follow a strain or a field, and directions in which it slides are pinned. That can leave one cell's modulus a fifth too high. The moduli are Voigt's averages, an upper bound. Neighbours are counted within 1.32 times the cation's usual distance to its three nearest anions, and their means are over the cations. The mean bond length averages each kind of bond's median. The formation energy is from the elements' crystals and molecules, whose runs had their own cutoff and k-meshes, with no correction. The electrons' responses are plain r²SCAN's. The spectrum is of independent electrons on a finer mesh, with the empty bands raised by HSE06's shift. Tauc's line is fitted where α is 30,000 to 200,000 per cm, and no gap is given where it ends well below the cells' lowest transitions. The index is at 633 nm, from ε∞ in a finite field, with that spectrum's dispersion.", "check_against_measurements": {"summary": "Against measurements on dense films and bulk glasses of oxides and oxynitrides, this method's mean error, and its root-mean-square error in a change, were: density 1% low and 5% (45 cases); Young's modulus 18% low and 21% (29 cases); index 1% high and 3% (34 cases); dielectric constant κ 3% low and 37% (76 cases); Tauc gap 13% low and 23% (31 cases, and 1 with no value). Over amorphous materials of all sorts, they were 1% high and 2% for 50 bond lengths, and 1% high and 13% for 53 coordination numbers. No formation energy or thermal conductivity was compared.", "properties": {"density": {"bar": "met", "least_change_taken_as_resolved": "12%"}, "Young's modulus": {"bar": "missed, with an error in a change of 21% (23% among films), against a bar of 11% and 64% for predicting no change", "least_change_taken_as_resolved": "26%"}, "refractive index": {"bar": "missed, with an error in a change of 4.1% among films, against a bar of 3.5% and 19% for predicting no change", "least_change_taken_as_resolved": "7%"}, "dielectric constant κ": {"bar": "missed, with an error in a change of 37% (45% among films), against a bar of 15% and 90% for predicting no change", "least_change_taken_as_resolved": "57%"}, "Tauc gap": {"bar": "missed, with an error in a change of 23%, against a bar of 9% and 39% for predicting no change", "least_change_taken_as_resolved": "26%"}, "mean bond length": {"bar": "missed, with an error in a change of 2.7% among films, against a bar of 2% and 22% for predicting no change", "least_change_taken_as_resolved": "4%"}, "mean coordination number": {"bar": "missed, with an error in a change of 13% (15% among films), against a bar of 10% and 69% for predicting no change", "least_change_taken_as_resolved": "17%"}}}, "atoms_in_the_cell": {"Al": 33, "N": 27, "O": 31, "Si": 11}, "density_g_per_cm3": 3.175, "youngs_modulus_gpa": 200.029, "mean_coordination": 4.295, "mean_bond_length_angstrom": 1.822, "formation_energy_ev_per_atom": -2.199, "static_dielectric_constant": 10.69, "refractive_index": 1.887, "tauc_gap_ev": 4.627, "bulk_modulus_gpa": 152.501, "shear_modulus_gpa": 78.052, "electronic_dielectric_constant": 3.476, "hse06_gap_between_levels_at_gamma_ev": 4.389, "failures": [], "structure_from_the_learned_potential": {"cubic_cell_side_angstrom": 10.28, "positions_angstrom": {"Al": [[0.49, 5.569, 7.545], [6.775, 4.464, 2.032], [0.153, 8.504, 6.363], [6.87, 6.153, 5.128], [9.182, 4.135, 0.872], [9.227, 4.086, 3.931], [8.811, 7.322, 3.649], [0.314, 2.451, 5.752], [5.6, 1.494, 7.426], [2.643, 3.532, 7.723], [3.913, 6.303, 6.304], [3.977, 7.043, 8.958], [6.561, 6.703, 0.018], [9.723, 0.06, 3.869], [4.387, 4.945, 1.044], [1.827, 3.409, 2.059], [7.587, 1.575, 2.595], [7.506, 9.223, 5.128], [5.556, 7.62, 2.736], [0.691, 0.386, 8.048], [8.531, 1.216, 10.066], [8.105, 8.889, 8.339], [8.017, 9.105, 1.3], [0.678, 2.816, 9.481], [2.916, 0.732, 0.025], [5.329, 8.729, 6.671], [2.484, 8.582, 2.47], [8.755, 3.124, 7.655], [9.103, 6.775, 0.406], [0.281, 9.972, 0.884], [1.24, 8.141, 9.182], [2.608, 2.422, 4.521], [4.408, 2.197, 2.305]], "N": [[6.354, 8.308, 1.195], [1.968, 3.345, 5.974], [5.788, 1.205, 2.993], [3.637, 3.448, 3.412], [0.858, 4.073, 3.622], [5.309, 3.381, 1.174], [5.047, 5.719, 9.771], [4.507, 0.053, 7.328], [0.1, 5.557, 0.416], [1.667, 9.761, 6.44], [5.217, 5.726, 2.518], [7.968, 7.15, 9.053], [9.364, 8.658, 4.816], [7.558, 9.886, 9.797], [4.842, 0.61, 0.111], [2.139, 9.739, 8.942], [0.82, 1.226, 4.483], [3.471, 0.819, 4.582], [3.199, 5.708, 4.738], [8.063, 0.707, 4.515], [3.904, 4.881, 7.549], [5.375, 2.806, 8.744], [7.706, 5.443, 0.803], [8.25, 3.35, 2.529], [3.523, 7.819, 7.323], [8.824, 3.163, 5.613], [9.075, 0.209, 1.978]], "O": [[2.315, 2.126, 8.981], [10.173, 8.446, 10.28], [7.097, 9.108, 6.909], [2.619, 4.796, 1.094], [6.727, 4.872, 7.819], [9.623, 9.522, 7.643], [4.119, 8.497, 2.848], [0.028, 2.003, 7.489], [5.24, 8.329, 9.236], [5.517, 7.012, 6.024], [5.67, 9.532, 4.993], [8.993, 2.946, 9.477], [0.462, 3.052, 0.957], [5.857, 4.728, 4.766], [1.979, 9.853, 1.262], [7.531, 1.766, 7.335], [2.387, 6.927, 9.844], [8.921, 7.719, 1.957], [0.562, 7.319, 7.752], [5.903, 1.835, 5.618], [8.453, 5.668, 4.043], [1.699, 7.099, 2.053], [0.015, 0.839, 9.778], [2.837, 1.981, 1.434], [1.24, 4.303, 8.499], [7.171, 1.85, 0.653], [6.998, 7.693, 3.964], [1.533, 9.124, 3.825], [0.723, 5.725, 5.828], [9.166, 4.903, 7.859], [8.047, 6.634, 6.374]], "Si": [[5.16, 0.697, 4.454], [5.834, 9.485, 10.246], [1.599, 6.082, 0.843], [5.262, 4.519, 8.477], [7.922, 5.982, 7.813], [1.732, 4.839, 4.919], [7.642, 1.893, 5.624], [5.66, 2.164, 0.028], [4.456, 4.888, 3.904], [2.0, 0.005, 4.836], [3.06, 9.482, 7.504]]}}, "structure_relaxed_by_dft": {"cubic_cell_side_angstrom": 10.274, "positions_angstrom": {"Al": [[0.499, 5.582, 7.557], [6.777, 4.458, 2.028], [0.155, 8.509, 6.368], [6.866, 6.139, 5.12], [9.183, 4.132, 0.868], [9.218, 4.086, 3.921], [8.817, 7.316, 3.667], [0.314, 2.434, 5.75], [5.585, 1.492, 7.424], [2.641, 3.514, 7.706], [3.91, 6.289, 6.296], [3.971, 7.045, 8.955], [6.556, 6.7, 0.018], [9.707, 0.059, 3.879], [4.388, 4.944, 1.039], [1.83, 3.416, 2.06], [7.587, 1.569, 2.577], [7.502, 9.208, 5.136], [5.572, 7.618, 2.736], [0.693, 0.392, 8.055], [8.496, 1.234, 9.969], [8.093, 8.882, 8.332], [8.044, 9.095, 1.295], [0.676, 2.819, 9.468], [2.91, 0.732, 0.031], [5.308, 8.714, 6.644], [2.485, 8.575, 2.473], [8.75, 3.145, 7.634], [9.088, 6.759, 0.419], [0.269, 9.995, 0.905], [1.209, 8.148, 9.204], [2.591, 2.401, 4.497], [4.408, 2.203, 2.299]], "N": [[6.378, 8.305, 1.199], [1.965, 3.335, 5.951], [5.786, 1.209, 2.986], [3.617, 3.447, 3.398], [0.846, 4.091, 3.607], [5.319, 3.386, 1.173], [5.039, 5.713, 9.753], [4.5, 0.047, 7.32], [0.107, 5.559, 0.384], [1.663, 9.769, 6.453], [5.224, 5.723, 2.517], [7.963, 7.147, 9.051], [9.362, 8.661, 4.827], [7.543, 9.883, 9.784], [4.84, 0.612, 0.113], [2.133, 9.732, 8.955], [0.828, 1.217, 4.471], [3.47, 0.813, 4.574], [3.191, 5.706, 4.728], [8.056, 0.699, 4.533], [3.907, 4.858, 7.52], [5.364, 2.801, 8.742], [7.706, 5.434, 0.794], [8.244, 3.345, 2.525], [3.535, 7.814, 7.314], [8.821, 3.159, 5.61], [9.075, 0.202, 2.017]], "O": [[2.312, 2.117, 8.97], [10.133, 8.467, 0.017], [7.077, 9.09, 6.911], [2.624, 4.795, 1.089], [6.731, 4.857, 7.816], [9.611, 9.524, 7.652], [4.134, 8.502, 2.815], [0.03, 2.001, 7.485], [5.215, 8.313, 9.268], [5.511, 6.997, 5.999], [5.67, 9.518, 4.984], [8.983, 2.961, 9.452], [0.465, 3.06, 0.952], [5.847, 4.708, 4.766], [1.967, 9.85, 1.28], [7.522, 1.775, 7.337], [2.382, 6.939, 9.836], [8.915, 7.692, 1.972], [0.563, 7.331, 7.761], [5.893, 1.829, 5.616], [8.44, 5.66, 4.054], [1.712, 7.089, 2.049], [10.271, 0.854, 9.779], [2.838, 1.982, 1.428], [1.249, 4.296, 8.481], [7.178, 1.839, 0.646], [7.003, 7.687, 3.963], [1.57, 9.072, 3.86], [0.733, 5.722, 5.839], [9.169, 4.911, 7.845], [8.033, 6.632, 6.37]], "Si": [[5.156, 0.689, 4.443], [5.832, 9.478, 10.249], [1.602, 6.077, 0.832], [5.255, 4.51, 8.463], [7.919, 5.981, 7.811], [1.724, 4.836, 4.909], [7.631, 1.895, 5.62], [5.66, 2.165, 0.032], [4.447, 4.882, 3.897], [2.005, 10.266, 4.841], [3.055, 9.476, 7.515]]}}, "run_times": ["melt and quench on the learned potential PET-MAD-S 1.6 (with VASP's single points, to correct its pressure), 6 runs (100 to 102 atoms): 4,621 to 5,449 s each on 4 vCPUs (AMD EPYC).", "r²SCAN+rVV10 relaxation in VASP, 6 runs (100 to 102 atoms): 217 to 422 s each on 16 vCPUs (AMD EPYC).", "r²SCAN response to a field in VASP, 4 runs (100 to 102 atoms): 542 to 831 s each on 16 vCPUs (AMD EPYC).", "r²SCAN+rVV10 force constants in VASP, 4 runs (100 to 102 atoms): 393 to 699 s each on 16 vCPUs (AMD EPYC).", "r²SCAN+rVV10 elastic constants in VASP, 6 runs (100 to 102 atoms): 526 to 967 s each on 16 vCPUs (AMD EPYC).", "HSE06 levels in VASP, 4 runs (100 to 102 atoms): 86 to 131 s each on 16 vCPUs (AMD EPYC).", "r²SCAN optical spectrum in VASP, 4 runs (100 to 102 atoms): 351 to 581 s each on 16 vCPUs (AMD EPYC)."]}